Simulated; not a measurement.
{"formula": "Sr2Pd4Bi3As", "space_group": "P-4m2", "property": "relaxed structure and formation energy", "method": {"name": "r²SCAN", "program": "our DFT code", "known_error": "On compounds other than oxides and halides in our tests, it missed measured formation enthalpies by 0.06 eV per atom and volumes by 1.6% on average. Its competing phases and elements may have used any of our builds. Put on one zero, their energies agreed within 0.13 meV per atom in nine of ten, but about one magnetic run in fifty ended in another state."}, "notes": ["A learned potential took the relaxation's first steps, and DFT finished it. No distortion of lower symmetry was looked for, except any that an order of spins or orbitals brings, so the crystal may be unstable against one.", "The values with spin–orbit coupling rest on a further run, with no atom moved. All the others leave it out. In our tests on four compounds of Pb, formation energies lay 0.12 eV per atom below measured enthalpies on average without the coupling, and 0.03 below with it.", "The hull is built from a list of measured and predicted phases of these elements, in the same method. Most of those were relaxed by a learned potential and then loosely by DFT, which in a few left the potential's cell as it was.", "In our tests the cohesive energies of 22 transition metals missed by 0.4 eV per atom on average, and a compound carries its elements' errors in proportion.", "Without spin–orbit coupling, which lowers free atoms of Tl, Pb, Bi and Po, the cohesive energy is too high.", "The states at the Fermi level are averaged over about 0.1 eV.", "A label such as Pd1 counts that element's sites, in the structure's order.", "Our list of phases has no other structure of this formula, so none was compared."], "values": {"formation_energy_eV_per_atom": -0.646, "energy_above_hull_meV_per_atom": 56, "cohesive_energy_eV_per_atom": 3.62, "band_gap_eV": 0.0, "states_at_fermi_level_per_eV_per_atom": 0.46, "unenhanced_sommerfeld_coefficient_mJ_per_K2_per_mol_of_atoms": 1.09, "density_g_per_cm3": 8.92, "volume_Å3_per_atom": 24.26, "magnetic_order": "none", "formation_energy_with_spin_orbit_eV_per_atom": -0.612, "band_gap_with_spin_orbit_eV": 0.0, "states_at_fermi_level_with_spin_orbit_per_eV_per_atom": 0.46, "dimensions_of_bonding": 3, "is_polar": false, "nearest_neighbours_Å": {"Pd–As": 2.68, "Pd–Bi": 2.68, "Sr–Bi": 3.57}, "neighbours": {"Sr": "6 Bi (2 at 3.57 and 4 at 3.61 Å), 2 As at 3.57 Å and 9 Pd (4 at 3.58, 4 at 3.67 and 1 at 3.88 Å) [1 more Bi at 4.05 Å]", "Pd1 and Pd2": "4 Bi at 2.76 Å, 4 Pd at 3.38 Å and 4 Sr at 3.58 Å", "Pd3": "3 Bi (2 at 2.68 and 1 at 2.72 Å), 2 As at 2.68 Å and 5 Sr (4 at 3.67 and 1 at 3.88 Å)", "Bi1": "4 Pd at 2.68 Å and 4 Sr at 3.57 Å", "Bi2": "5 Pd (1 at 2.72 and 4 at 2.76 Å) and 4 Sr at 3.61 Å [1 more Sr at 4.05 Å]", "As": "4 Pd at 2.68 Å and 4 Sr at 3.57 Å [distorted AsPd₄Sr₄ triangular dodecahedron]"}, "lowest_mixture_of_other_formulas": [{"formula": "SrPd2Bi2", "space_group": "P2_1/m", "share_of_atoms": 0.5, "formation_energy_eV_per_atom": -0.636, "structure_is_from": "the Materials Project"}, {"formula": "SrPdAs", "space_group": "I4_1md", "share_of_atoms": 0.3, "formation_energy_eV_per_atom": -1.082, "structure_is_from": "OQMD"}, {"formula": "PdBi", "space_group": "P6_3/mmc", "share_of_atoms": 0.2, "formation_energy_eV_per_atom": -0.298, "structure_is_from": "the Materials Project"}], "energy_above_that_mixture_meV_per_atom": 56}, "structure": {"cell": {"a": 4.775, "c": 10.641}, "sites": [["Sr", "2g", 0, 0.5, 0.2503], ["Pd", "1a", 0, 0, 0], ["Pd", "1b", 0.5, 0.5, 0], ["Pd", "2g", 0, 0.5, 0.6147], ["Bi", "1c", 0.5, 0.5, 0.5], ["Bi", "2g", 0, 0.5, 0.8699], ["As", "1d", 0, 0, 0.5]], "relaxed_in": "r²SCAN", "before_relaxation": {"source": "a calculated one from the Alexandria database", "space_group": "P-4m2", "cell": {"a": 4.812, "c": 10.724}, "sites": [["Sr", "2g", 0, 0.5, 0.2484], ["Pd", "1a", 0, 0, 0], ["Pd", "1b", 0.5, 0.5, 0], ["Pd", "2g", 0, 0.5, 0.6146], ["Bi", "1c", 0.5, 0.5, 0.5], ["Bi", "2g", 0, 0.5, 0.869], ["As", "1d", 0, 0, 0.5]]}}, "repeats": [{"of": "relaxation and ground state", "report": ["VASP relaxed Sr₂Pd₄Bi₃As again in r²SCAN, from our DFT code's structure but with its own starting spins, with VASP's own PAW files and energies of the elements. Our DFT code's values are in brackets.", "It has space group P-4m2, with a = 4.775 Å (4.775 Å), c = 10.645 Å (10.641 Å), and no atom shifted by more than 0.012 Å within the cell.", "Formation energy: −0.644 eV per atom (−0.646).", "Volume: 24.27 Å³ per atom (24.26).", "Gap: 0.00 eV (0.00)."], "run_times": {"this_calculation": ["The learned potential PET-OMat, finite-difference Hessian to precondition DFT's relaxation (10 atoms): 12 s on 4 vCPUs (AMD EPYC)."]}}], "notes_on_the_results": {"notes": ["The formation energy is relative to fcc Sr (ferromagnetic in r²SCAN, unlike the real metal; the moments lower that metal by about 8 meV per Sr atom), fcc Pd (ferromagnetic in r²SCAN, unlike the real metal; the moments lower that metal by about 10 meV per Pd atom), rhombohedral Bi and black As (not its usual form).", "No lower state came from starting with parallel spins."]}, "run_times": {"relaxation_and_ground_state": ["The learned potential PET-MAD, first guess at the structure, which DFT may not use (10 atoms): 14 s on 4 vCPUs (AMD EPYC).", "Our DFT code, r²SCAN single point, 5 runs (10 atoms): from 11 s (128 k-points, light settings) to 23 s (384 k-points) on 4 vCPUs (AMD EPYC), summing to 87 s.", "Our DFT code, r²SCAN relaxation (10 atoms, 192 k-points, 4 steps): 12 s on 16 vCPUs (AMD EPYC).", "Our DFT code, r²SCAN single point with band energies (10 atoms, 192 k-points, bands at 121 k-points): 18 s on 16 vCPUs (AMD EPYC).", "Our DFT code, r²SCAN single point with density of states (10 atoms, 72 k-points, 576-point k-mesh for the density of states): 30 s on 4 vCPUs (Intel Xeon).", "Our DFT code, r²SCAN+SOC single point with density of states (10 atoms, 72 k-points, 576-point k-mesh for the density of states): 29 s on 16 vCPUs (AMD EPYC).", "Together these used 24 vCPU-minutes."]}}